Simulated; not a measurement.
{"formula": "Sr3Ir4Ga4", "space_group": "I-43m", "property": "dilute substitutional solute", "of": {"solute": "Si"}, "method": {"name": "r²SCAN supercell, relaxed in a fixed cell and corrected for its strain", "program": "dft", "known_error": "In pure non-magnetic metals, plain r²SCAN missed 22 measured heats of solution by 0.13 eV on average and up to 0.5, 32 changes of volume by 0.6 Å³ and up to 3.8, with transition metals' the worst, and 18 bindings with a vacancy by 0.07 eV and up to 0.2, and all three heats at saturation were 0.3 to 0.7 eV too high; no compound was checked."}, "notes": ["One atom of Si took the place of one of Ga or Ir or Sr in a supercell of 55 atoms that repeats every 11.0 Å, and the atoms were relaxed in the fixed cell. Each of three unlike sites was calculated.", "The values leave out spin–orbit coupling."], "values": {"replaces": "Ga", "heat_of_solution_from_its_element_eV": -1.77, "chemical_potential_of_the_replaced_atom_for_that_heat_from_its_element_eV": -1.1, "heat_of_solution_at_saturation_eV": 0.26, "change_of_volume_Å3_per_solute_atom": -4.1}, "structure": {"cell": {"a": 7.75}, "sites": [["Sr", "6b", 0, 0.5, 0.5], ["Ir", "8c", 0.1279, 0.1279, 0.1279], ["Ga", "8c", 0.3086, 0.3086, 0.3086]], "relaxed_in": "r²SCAN", "starting_structure": "a calculated one from the Materials Project"}, "ground_state": {"method": "r²SCAN", "program": "dft", "energy_above_hull_meV_per_atom": 6, "magnetic_order": "none"}, "notes_on_the_results": {"notes": ["Its heat of solution on Ga is −1.77 eV, counted from Si (space group Fd-3m), so dissolving it gives off heat. That is for the growth of the host that favours the solute most, with a chemical potential, counted from the element at 0 K, of −1.10 eV for Ga, in equilibrium with solid SrIrGa from OQMD and solid SrIr (structure by analogy). The heat would be −0.67 eV on Ir and 1.99 eV on Sr, in the growth that favours each. So those differences needn't be site preferences. The Si prefers the site of Ga to that of Ir by 1.43 eV where the host is grown poorest in Ga, and the site of Ga to that of Ir by 0.76 eV where it is poorest in Ir or Sr. At saturation the heat on Ga is 0.26 eV, with chemical potentials, counted from the elements at 0 K, of −1.70 eV for Si and −0.77 eV for Ga, in equilibrium with solid SrIr₂Ga₂ (structure by analogy) and solid Sr₂Ir₄Ga₃Si from our own calculations. That heat depends on how stable solid SrIr₂Ga₂ and solid Sr₂Ir₄Ga₃Si really are, for which only a predicted structure was used. The higher the heat at saturation, the less dissolves.", "With the Si on Ga, relaxing moves the nearest atoms: 4 Ir by 0.09 Å inwards on average. The Si ends 0.06 Å off the site, and as nearest neighbours has 4 Ir at 2.34 to 2.45 Å. By the cell's stress and the host's bulk modulus, each atom of Si would shrink the crystal by 4.1 Å³, or 19% of a mean atom's volume. This state has no moments, and no run started with one on the solute.", "On Ir the Si would change the volume by +3.3 Å³, and has 3 Ir at 2.49 Å and 4 Ga at 2.61 to 2.72 Å. On Sr it would change the volume by −2.8 Å³, ends 0.79 Å off the site, and has 2 Ir at 2.35 Å and 2 Ga at 2.72 Å.", "No site between the atoms was calculated. Each cell was relaxed again after the Si had been pushed 0.3 Å off its place, so that no symmetry could hold it. That gained no more than 0.02 eV. A lower form may still have been missed. Zero-point motion and the entropy of vibrations are left out."]}, "run_times": {"this_property": ["Choice of a supercell: 2 s on 16 vCPUs (AMD EPYC).", "r²SCAN single point, 9 runs: from 47 s (11 atoms, 810 k-points) to 4.3 min (55 atoms, 162 k-points) on 16 vCPUs (AMD EPYC), summing to 18 min.", "r²SCAN relaxation in a fixed cell, 9 runs (55 atoms, 16 k-points): from 44 s (5 steps) to 92 s (6 steps) on 16 vCPUs, summing to 9.1 min.", "Together these used 7.2 vCPU-hours.", "Its runs, timed or not, include those on the perfect crystal, but not any shared ones behind its elements' energies and its competing phases."]}}